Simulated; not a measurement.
{"formula": "TcAlSi", "space_group": "P4/nmm", "property": "relaxed structure and formation energy", "method": {"name": "r²SCAN", "program": "dft", "known_error": "On alloys and other crystals with few anions or none in our tests, it missed measured formation enthalpies by 0.05 eV per atom and volumes by 1.5% on average. Its competing phases and elements may have used any of our builds. Put on one zero, their energies agreed within 0.13 meV per atom in nine of ten, but about one magnetic run in fifty ended in another state."}, "notes": ["A learned potential took the relaxation's first steps, and DFT finished it. No distortion of lower symmetry was looked for, except any that an order of spins or orbitals brings, so the crystal may be unstable against one.", "The hull is built from a list of measured and predicted phases of these elements, in the same method. Most of those were relaxed by a learned potential and then loosely by DFT, which in a few left the potential's cell as it was.", "In our tests the cohesive energies of 22 transition metals missed by 0.4 eV per atom on average, and a compound carries its elements' errors in proportion.", "The density takes Tc's mass number as 98.", "The formation energy is relative to hcp Tc, fcc Al and diamond Si.", "Technetium has no stable isotope, so this crystal is radioactive.", "In an intermetallic compound, boride, carbide or silicide of a transition metal, the gap in r²SCAN can be too wide as well as too narrow."], "values": {"formation_energy_eV_per_atom": -0.678, "energy_above_hull_meV_per_atom": 0, "cohesive_energy_eV_per_atom": 5.52, "band_gap_eV": 0.74, "gap_is_direct": false, "least_direct_gap_eV": 1.16, "density_g_per_cm3": 6.33, "volume_Å3_per_atom": 13.39, "magnetic_order": "none", "dimensions_of_bonding": 3, "is_polar": false, "nearest_neighbours_Å": {"Tc–Si": 2.52, "Al–Si": 2.62}, "neighbours": {"Tc": "5 Si (4 at 2.52 and 1 at 2.55 Å), 5 Al (4 at 2.65 and 1 at 2.94 Å) and 4 Tc at 3.15 Å", "Al": "1 Si at 2.62 Å, 5 Tc (4 at 2.65 and 1 at 2.94 Å) and 8 Al (4 at 2.68 and 4 at 3.15 Å)", "Si": "5 Tc (4 at 2.52 and 1 at 2.55 Å), 4 Si at 2.61 Å and 1 Al at 2.62 Å"}, "lowest_mixture_of_other_formulas": [{"formula": "Tc4Si7", "space_group": "Cm", "share_of_atoms": 0.423, "formation_energy_eV_per_atom": -0.57, "structure_is_by_analogy": true}, {"formula": "Tc2Al3Si", "space_group": "P4mm", "share_of_atoms": 0.385, "formation_energy_eV_per_atom": -0.551, "structure_is_from": "OQMD"}, {"formula": "Tc4Al11", "space_group": "P-1", "share_of_atoms": 0.192, "formation_energy_eV_per_atom": -0.509, "structure_is_by_analogy": true}], "energy_above_that_mixture_meV_per_atom": -127}, "structure": {"origin_choice": 2, "cell": {"a": 3.148, "c": 8.102}, "sites": [["Tc", "2c", 0.25, 0.25, 0.2297], ["Al", "2c", 0.25, 0.25, 0.5922], ["Si", "2c", 0.25, 0.25, 0.9155]], "relaxed_in": "r²SCAN", "before_relaxation": {"source": "a calculated one from the Open Quantum Materials Database", "space_group": "P4/nmm", "origin_choice": 2, "cell": {"a": 3.17, "c": 8.149}, "sites": [["Tc", "2c", 0.25, 0.25, 0.2303], ["Al", "2c", 0.25, 0.25, 0.5916], ["Si", "2c", 0.25, 0.25, 0.9155]]}}, "notes_on_the_results": {"notes": ["Another structure of this formula, one built by analogy with a form of ReAlSi, in space group I4mm, lies 12 meV per atom above the crystal.", "The relaxed crystal is itself among the listed phases, one from OQMD.", "No moments survive from a start with parallel spins.", "The band gap is indirect, from Γ to a point near k = (0.25, 0.25, 0). The least direct gap lies at a point near k = (0.23, 0.23, 0). Here k is in the reciprocal axes of the conventional cell."]}, "run_times": {"relaxation_and_ground_state": ["The learned potential PET-MAD, first guess at the structure, which DFT may not use (6 atoms): 15 s on 4 vCPUs (AMD EPYC).", "r²SCAN single point, 3 runs (6 atoms): from 7 s (576 k-points) to 12 s (432 k-points) on 4 vCPUs (Intel Xeon), summing to 30 s.", "r²SCAN relaxation (6 atoms, 256 k-points, 6 steps): 9 s on 4 vCPUs (Intel Xeon).", "r²SCAN single point with band energies, 3 runs (6 atoms, 294 k-points): from 8 s (bands at 157 k-points) to 9 s (bands at 24 k-points) on 4 vCPUs (Intel Xeon), summing to 25 s.", "Together these used 5.3 vCPU-minutes."]}}